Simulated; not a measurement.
{"reaction": "[Cu(H₂O)₄]⁺ + CH₃S⁻ ⇌ [Cu(CH₃S)(H₂O)₂] + 2 H₂O", "what": "Binding of CH₃S⁻, to give Cu(I) with 1 × methanethiolate, at a net charge of 0", "ligand": {"name": "methanethiolate", "as_a_neutral_molecule": "CH₄S", "SMILES_without_its_movable_protons,_and_with_its_donors_numbered": "C[S-:1]"}, "about": "An equilibrium in water at 25 °C and infinite dilution, of the sort that decides what wet etches, cleans and polishes dissolve and keep in solution. A complex here has one central atom, and is given in its lowest form found, with whatever number of bound waters that has. Ions and ligands are crossed to fill series, so many of these species would really precipitate, polymerise or react further, or form too slowly to be seen, and none of that is considered.", "series": ["Binding of CH₃S⁻, to give M(I) with 1 × methanethiolate, at a net charge of 0", "Binding of L, with a charge of −1, to give Cu(I) with 1 × L, at a net charge of 0", "Binding of CH₃S⁻, to give Cu(I) with n × methanethiolate, at a net charge of +1 − n"], "method": {"solvent": "There are two models of the water, both inside a continuum. The fuller one gives each solute 12 explicit outer waters, beyond any that are bound to its centre. The other has no outer waters. The continuum has no hydrogen bonds, and hydrates small or highly charged ions too weakly, so without outer waters a reaction that neutralises charge is often too favourable by many powers of ten.", "structures": "The learned potential OrbMol-v2, with a cheap continuum and corrections from DFT, searched the number of bound waters, the donors, the protons' places, the shape and the conformation. The lowest forms were then relaxed in B3LYP-D4 by PySCF, in C-PCM water with SMD's radii, with def2-SVP on H to F, def2-TZVP on heavier atoms (less the main groups' f functions), and diffuse functions on N, chalcogens and halogens. They were ranked by their free energy in ωB97M-V, the main method, less 8 kJ/mol for each bound water, which is our estimate of its gain from outer waters. The lowest was given outer waters, as were any close second and any likely form with one or two more bound waters, which may last only among outer ones. The lowest of those was then taken, by that method and the potential's vibrations, or by DFT's own where those were in doubt. It's used in every method. The model with no outer waters uses the form from which that cluster was begun, which needn't be its own lowest. Except under its clusters, a species is described below as it is with no outer waters.", "outer_waters": "The learned potential searched about 250 arrangements of the outer waters on that form, and B3LYP-D4 relaxed the whole of the likeliest cluster in which the solute keeps its protons and ligands. Its vibrations are from one-sided differences of DFT's forces, less the potential's estimate of their anharmonic error. A solute X has the chemical potential of X(H₂O)₁₂, less that of (H₂O)₁₂ at a twelfth of the liquid's concentration. One minimum so stands for the liquid's many arrangements. Bound waters may come off as it relaxes, which leaves more than 12 outer ones, and those further ones are subtracted at water's own chemical potential. The solute's conformation isn't searched again among the waters, so it may keep an inner hydrogen bond that they would really open. A free ligand, or an ion with only water's ligands, usually has the mean of two or three independent searches. Any CCSD(T) value with outer waters is ωB97M-V's, plus what CCSD(T) changes in the reaction without them, in which each proton is for this counted as H₃O⁺ less H₂O. There is none if a species has another form among the waters.", "free_energies": "All methods share the terms for nuclear motion: a rigid rotor with B3LYP-D4's unscaled harmonic vibrations, from differences of its forces, with Grimme's free-rotor entropy for modes under about 100 cm⁻¹. Small imaginary wavenumbers, which waters' nearly free turns often give, count as real. The terms include the spin's multiplicity and the symmetry number, which for a complex and its clusters is that of its donors on the nearest ideal polyhedron, halved if it's chiral and its ligand isn't. A linear complex has the whole molecule's, if that is larger. Other forms, conformers and orbital degeneracy aren't counted. Solutes are at 1 mol/L, and water is the pure liquid.", "energies": "Final energies are single points by PySCF, in the def2-TZVPD basis with density fitting, in SMD's continuum of water at 25 °C, with SMD18's radii for Br and I and at least 2 Å for each metal. Elements past Kr have def2's scalar-relativistic core potentials, and there is no other relativity, no spin–orbit coupling and no counterpoise correction. The second continuum is C-PCM, with 1.2 times the van der Waals radii (1.32 Å for H, and at least 2.4 Å for metals) and no surface tensions. The values in a vacuum are on the same structures. There most ions with two or more negative charges don't bind their last electrons, which only the basis holds in. CCSD(T) is a composite estimate of its basis limit in a vacuum, with ωB97M-V's solvation energy added: Hartree–Fock in quadruple zeta, MP2's correlation extrapolated from triple and quadruple zeta (both by PySCF), and Psi4's DLPNO-CCSD(T) less its local MP2 in triple zeta, with its normal cut-offs, but for a tight one on pairs and looser ones on triples. The bases are jun-cc-pV(n+d)Z for H, B to F and Al to Cl, cc-pwCVnZ for the d block, and aug-cc-pwCVnZ less its highest diffuse shell for the heavier p block, with core potentials from Cu on. The d block's outer cores and the heavier p block's d shells are correlated, and other cores are frozen. On 14 small reactions of ours, the local approximation was 0.014 eV (0.6% of their mean size) from canonical CCSD(T) on average, and at most 0.04 eV (3%), and bound every complex a little too weakly.", "water": "With outer waters, a water molecule's chemical potential is the step from (H₂O)₁₂ to (H₂O)₁₃, by the means of about 16 searches of each. Without them, it's that of one molecule in the continuum, at 55.34 mol/L.", "properties": "Charges, spins and Wiberg's bond orders are of ωB97M-V's orbitals in SMD, in intrinsic atomic orbitals that are built on the free atoms' Hartree–Fock orbitals. The frontier levels are that calculation's too, where the lowest empty one is often a diffuse state, and the dipole is about the centre of mass.", "tests": "Of 464 species that were searched again with twice the starts, 13 came out over 14 kJ/mol lower with outer waters, which is 2.5 powers of ten in a constant, and 13 as much higher. The largest fall was 25 kJ/mol. Of 925 searches of outer waters on ions that had several, 1 ended over 25 kJ/mol above their middle one, or the lower of two. Such a stray is left out, but wouldn't be noticed in a complex with a ligand, which nearly always has only one. In 189 reactions with no outer waters, ωB97M-V/def2-QZVPPD was 2.9 kJ/mol from the main method on average (4.2% of their free energies' mean size). In 189 reactions with no outer waters, ωB97M-V by Psi4 was 0.9 kJ/mol from the main method on average (1.3% of their free energies' mean size).", "runs": "The runs below include those on rival forms, whose warnings needn't apply to the forms that are used."}, "doubts": ["Some of these results are doubtful; see the notes after them."], "results": [{"model": "with 12 outer waters", "equation": "[Cu(H₂O)₄]⁺ + CH₃S⁻ ⇌ [Cu(CH₃S)(H₂O)₂] + 2 H₂O", "known_error": "Against 553 binding constants that were measured, or follow from measured constants, ωB97M-V's values with 12 outer waters were 2.5 powers of ten off on average (50% of their mean size), with a mean error of +1.8. The other methods' average misses were: PBE0-D3(BJ) 3.3, r²SCAN-D4 2.9, CCSD(T) 2.5 (on 131). Between like-charged cases that differ only in the ion or the ligand, the 2741 changes were off by 67% of their measured mean size, and 92% of the 1754 of a power of ten or more had the right sign. Within one oxidation state, the 2708 changes were off by 67% of their measured mean size, and 92% of the 1736 of a power of ten or more had the right sign. The check of ωB97M-V, whose marks were 2 powers of ten, 50% and 85%, was missed. For the 270 with a ligand that we class, like this one, as binding by one donor, the mean error was +0.3, with a standard deviation of 1.9. For the 47 with this case's charges, the mean error was +0.0, with a standard deviation of 2.1. For the 5 with this ion, the mean error was −1.1, with a standard deviation of 1.3. Too few have this ligand to give an error for those.", "scatter": "Independent searches of one solute's outer waters scatter by about 6 kJ/mol, which here is a standard deviation of about 1.4 in the value.", "log₁₀ K of binding": {"ωB97M-V": 10.8, "PBE0-D3(BJ)": 11.5, "r²SCAN-D4": 12.9, "CCSD(T)": 14.2}, "agreement": "The 4 methods agree in sign, and span 3.4, or 31% of ωB97M-V's value. They share the structures and the model of the water, whose errors aren't in that spread."}, {"model": "with no outer waters", "equation": "[Cu(H₂O)₄]⁺ + CH₃S⁻ ⇌ [Cu(CH₃S)(H₂O)₂] + 2 H₂O", "known_error": "Against 553 binding constants that were measured, or follow from measured constants, ωB97M-V's values with no outer waters were 9.3 powers of ten off on average (185% of their mean size), with a mean error of +9.3. The other methods' average misses were: PBE0-D3(BJ) 10.0, r²SCAN-D4 10.1, LC-ωPBE-D3(BJ) 10.4, CCSD(T) 9.1 (on 188). Between like-charged cases that differ only in the ion or the ligand, the 2741 changes were off by 121% of their measured mean size, and 93% of the 1754 of a power of ten or more had the right sign. Within one oxidation state, the 2708 changes were off by 120% of their measured mean size, and 93% of the 1736 of a power of ten or more had the right sign. The check of ωB97M-V, whose marks were 2 powers of ten, 50% and 85%, was missed. For the 270 with a ligand that we class, like this one, as binding by one donor, the mean error was +6.9, with a standard deviation of 5.1. For the 47 with this case's charges, the mean error was +7.4, with a standard deviation of 4.2. For the 5 with this ion, the mean error was +1.9, with a standard deviation of 2.8. Too few have this ligand to give an error for those.", "log₁₀ K of binding": {"ωB97M-V": 20.4, "PBE0-D3(BJ)": 22.3, "r²SCAN-D4": 23.8, "LC-ωPBE-D3(BJ)": 22.7, "CCSD(T)": 23.8}, "agreement": "The 5 methods agree in sign, and span 3.4, or 17% of ωB97M-V's value. They share the structures and the model of the water, whose errors aren't in that spread.", "in_another_continuum": {"ωB97M-V in C-PCM": 16.8}}], "free_energy's_parts_kJ_per_mol": {"ωB97M-V energy in a vacuum": -470.8, "ωB97M-V SMD solvation": 366.6, "B3LYP-D4 nuclear motion, with spin and symmetry": -12.4, "total with no outer waters": -116.6, "ωB97M-V change to the model with outer waters": 54.8, "total with 12 outer waters": -61.8}, "species": [{"species": "[Cu(H₂O)₄]⁺", "spin": "singlet", "coordination_number": 4, "shape": "tetrahedral", "bonds_to_the_centre": [{"donor": "H₂O", "B3LYP-D4_lengths_Å": [2.13, 2.135, 2.158, 2.171], "ωB97M-V_bond_orders": [0.12, 0.11, 0.1, 0.1]}], "ωB97M-V_charges_e": {"Cu": 0.76, "H₂O, on average": 0.06}, "most_positive_proton": {"on": "O", "ωB97M-V_charge_e": 0.43, "B3LYP-D4_bond_length_Å": 0.97}, "ωB97M-V_levels_eV": {"highest filled": -8.526, "lowest empty": 0.333}, "ωB97M-V_dipole_D": 4.19, "ωB97M-V_SMD_solvation_energy_kJ_per_mol": -285.2, "CCSD_T1_diagnostic": 0.0129, "B3LYP-D4_zero_point_energy_kJ_per_mol": 247.7, "B3LYP-D4_symmetric_stretch_of_the_bonds_to_the_centre_cm⁻¹": 277, "symmetry_number": 12, "searched": {"relaxations by the learned potential": 264, "constitutions ranked by DFT": 9, "forms that DFT began to relax": 6}, "other_forms": [{"form": "[Cu(H₂O)₃]⁺", "spin": "singlet", "shape": "T-shaped", "donors": {"H₂O": 3}, "free_energy_above_it_with_no_outer_waters_kJ_per_mol": {"ωB97M-V": -3.2, "PBE0-D3(BJ)": -3.8, "r²SCAN-D4": -4.4, "LC-ωPBE-D3(BJ)": -6.5}}, {"form": "[Cu(H₂O)₂]⁺", "spin": "singlet", "shape": "linear", "donors": {"H₂O": 2}, "free_energy_above_it_with_no_outer_waters_kJ_per_mol": {"ωB97M-V": -0.9, "PBE0-D3(BJ)": -2.3, "r²SCAN-D4": 0.8, "LC-ωPBE-D3(BJ)": -6.2}}], "forms_compared_with_outer_waters": {"about": "Each is from its own search, and as DFT left it. Their free energies are by ωB97M-V and the learned potential's vibrations, and are unsure by about 10 kJ/mol. ", "forms": [{"form": "[Cu(H₂O)₄]⁺", "spin": "singlet", "shape": "tetrahedral", "donors": {"H₂O": 4}, "free_energy_kJ_per_mol": 0}, {"form": "[Cu(H₂O)₃]⁺", "spin": "singlet", "shape": "trigonal planar", "donors": {"H₂O": 3}, "free_energy_kJ_per_mol": 6}]}, "its_clusters_with_outer_waters": [{"hydrogen_bonds_given_to_the_outer_waters": 8, "hydrogen_bonds_taken_from_them": 4, "ωB97M-V_charge_on_them_e": 0.31, "B3LYP-D4_bonds_to_the_centre_Å": {"H₂O": [2.062, 2.175, 2.176, 2.201]}, "ωB97M-V_chemical_potential_less_that_with_no_outer_waters_kJ_per_mol": -1.8}, {"hydrogen_bonds_given_to_the_outer_waters": 8, "hydrogen_bonds_taken_from_them": 4, "ωB97M-V_charge_on_them_e": 0.32, "B3LYP-D4_bonds_to_the_centre_Å": {"H₂O": [2.064, 2.183, 2.183, 2.208]}, "ωB97M-V_chemical_potential_less_that_with_no_outer_waters_kJ_per_mol": -3.8}]}, {"species": "CH₃S⁻", "spin": "singlet", "ωB97M-V_most_negative_donor's_charge_e": -0.85, "ωB97M-V_levels_eV": {"highest filled": -6.916, "lowest empty": 1.245}, "ωB97M-V_dipole_D": 3.99, "ωB97M-V_SMD_solvation_energy_kJ_per_mol": -248.8, "CCSD_T1_diagnostic": 0.0096, "B3LYP-D4_zero_point_energy_kJ_per_mol": 94.8, "symmetry_number": 3, "searched": {"relaxations by the learned potential": 88, "constitutions ranked by DFT": 1, "forms that DFT began to relax": 1}, "its_clusters_with_outer_waters": [{"hydrogen_bonds_given_to_the_outer_waters": 0, "hydrogen_bonds_taken_from_them": 5, "ωB97M-V_charge_on_them_e": -0.41, "ωB97M-V_chemical_potential_less_that_with_no_outer_waters_kJ_per_mol": -42.9}, {"hydrogen_bonds_given_to_the_outer_waters": 0, "hydrogen_bonds_taken_from_them": 4, "ωB97M-V_charge_on_them_e": -0.39, "ωB97M-V_chemical_potential_less_that_with_no_outer_waters_kJ_per_mol": -34.1}, {"hydrogen_bonds_given_to_the_outer_waters": 0, "hydrogen_bonds_taken_from_them": 5, "ωB97M-V_charge_on_them_e": -0.42, "ωB97M-V_chemical_potential_less_that_with_no_outer_waters_kJ_per_mol": -40.4}]}, {"species": "[Cu(CH₃S)(H₂O)₂]", "spin": "singlet", "coordination_number": 3, "shape": "distorted T-shaped", "opposite_each_other": ["H₂O and thiol S of CH₃S"], "bonds_to_the_centre": [{"donor": "thiol S of CH₃S", "B3LYP-D4_lengths_Å": [2.174], "ωB97M-V_bond_orders": [0.45]}, {"donor": "H₂O", "B3LYP-D4_lengths_Å": [2.018, 2.376], "ωB97M-V_bond_orders": [0.14, 0.05]}], "ωB97M-V_charges_e": {"Cu": 0.62, "CH₃S": -0.73, "H₂O, on average": 0.06}, "most_positive_proton": {"on": "O", "ωB97M-V_charge_e": 0.437, "B3LYP-D4_bond_length_Å": 0.971}, "ωB97M-V_levels_eV": {"highest filled": -7.638, "lowest empty": 0.613}, "ωB97M-V_dipole_D": 11.08, "ωB97M-V_SMD_solvation_energy_kJ_per_mol": -105.8, "CCSD_T1_diagnostic": 0.0165, "B3LYP-D4_zero_point_energy_kJ_per_mol": 224.3, "symmetry_number": 1, "searched": {"relaxations by the learned potential": 132, "constitutions ranked by DFT": 7, "forms that DFT began to relax": 6}, "other_forms": [{"form": "[Cu(CH₃S)(H₂O)]", "spin": "singlet", "shape": "linear", "donors": {"thiol S of CH₃S": 1, "H₂O": 1}, "free_energy_above_it_with_no_outer_waters_kJ_per_mol": {"ωB97M-V": -6.8, "PBE0-D3(BJ)": -8.6, "r²SCAN-D4": -3.7, "LC-ωPBE-D3(BJ)": -8.7}}], "B3LYP-D4_harmonic_wavenumbers_cm⁻¹": "20i 39 70 93 99 107 125 145 174 286 300 364 382 401 561 685 942 955 1315 1427 1436 1573 1578 3022 3114 3119 3750 3761 3823 3841", "B3LYP-D4_atoms_Å": "Cu 0.000 0.000 0.000; C 1.204 0.136 -2.905; S -0.398 0.511 -2.075; H 1.454 -0.933 -2.835; H 2.030 0.718 -2.471; H 1.118 0.401 -3.970; O -0.249 -0.358 1.971; O 2.225 -0.770 0.316; H -0.913 0.188 2.421; H 2.729 -0.516 -0.474; H 2.666 -0.305 1.045; H 0.563 -0.266 2.497", "forms_compared_with_outer_waters": {"about": "Each is from its own search, and as DFT left it. Their free energies are by ωB97M-V and the learned potential's vibrations, and are unsure by about 10 kJ/mol. ", "forms": [{"form": "[Cu(CH₃S)(H₂O)₂]", "spin": "singlet", "shape": "trigonal planar", "donors": {"thiol S of CH₃S": 1, "H₂O": 2}, "free_energy_kJ_per_mol": 0}, {"form": "[Cu(CH₃S)(H₂O)₂]", "spin": "singlet", "shape": "T-shaped", "donors": {"thiol S of CH₃S": 1, "H₂O": 2}, "free_energy_kJ_per_mol": 6}, {"form": "[Cu(CH₃S)(H₂O)]", "spin": "singlet", "shape": "linear", "donors": {"thiol S of CH₃S": 1, "H₂O": 1}, "free_energy_kJ_per_mol": 6}]}, "its_clusters_with_outer_waters": [{"hydrogen_bonds_given_to_the_outer_waters": 4, "hydrogen_bonds_taken_from_them": 4, "ωB97M-V_charge_on_them_e": 0.05, "B3LYP-D4_bonds_to_the_centre_Å": {"thiol S of CH₃S": [2.201], "H₂O": [2.062, 2.202]}, "ωB97M-V_chemical_potential_less_that_with_no_outer_waters_kJ_per_mol": -5.3}], "the_first_cluster's_B3LYP-D4_atoms_Å": "Cu 0.000 0.000 0.000; C -0.627 1.714 -2.599; S -1.574 0.781 -1.326; H -1.323 2.082 -3.366; H 0.121 1.069 -3.080; H -0.112 2.574 -2.147; O 2.082 -0.205 -0.687; O 0.313 -0.861 1.847; O 1.052 3.575 0.870; H 2.389 0.726 -0.851; H 2.018 -0.666 -1.559; H 0.013 -0.189 2.507; H 1.293 -0.988 1.969; H 1.414 3.266 1.731; H 0.101 3.335 0.916; O 3.606 4.810 2.687; H 2.961 4.186 3.078; H 4.173 5.082 3.425; O 2.797 2.387 -0.834; H 2.737 2.783 -1.734; H 2.085 2.820 -0.294; O 4.119 1.019 2.823; H 4.821 0.930 3.485; H 4.465 1.659 2.142; O 2.969 -1.214 1.697; H 2.823 -0.921 0.768; H 3.435 -0.456 2.121; O -0.904 -2.374 -2.066; H -1.216 -1.451 -1.918; H -0.801 -2.731 -1.153; O -1.587 2.713 1.200; H -1.707 2.145 0.392; H -2.353 3.306 1.232; O 4.813 2.899 1.004; H 4.445 3.646 1.528; H 4.159 2.752 0.280; O -0.637 -3.246 0.609; H 0.072 -3.897 0.723; H -0.351 -2.471 1.139; O 1.929 2.633 3.385; H 1.086 2.136 3.482; H 2.638 1.962 3.261; O -0.519 1.288 3.313; H -1.116 1.227 4.074; H -1.008 1.802 2.624; O 1.591 -1.630 -2.963; H 0.711 -1.983 -2.674; H 2.152 -2.411 -3.081; O 2.578 3.363 -3.418; H 2.803 4.301 -3.522; H 1.636 3.312 -3.645"}], "notes_on_the_results": {"doubts": ["CH₃S⁻: In a cluster with outer waters: It has an imaginary wavenumber of 119i cm⁻¹, which was counted as real, so it may not be a minimum."]}, "run_times": ["a search by a learned potential (OrbMol-v2, with a cheap continuum), with single points by B3LYP-D4 in C-PCM water in PySCF, 3 runs (3 to 16 atoms): 18 to 95 s each on 8 vCPUs (AMD EPYC).", "relaxation of the likeliest forms by B3LYP-D4 in C-PCM water, in PySCF, 3 runs (3 to 13 atoms): 17 to 305 s each on 4 vCPUs (AMD EPYC).", "a search by a learned potential (OrbMol-v2, with a cheap continuum), with single points and forces by B3LYP-D4 in C-PCM water in PySCF, 2 runs (13 to 15 atoms): 83 to 113 s each on 8 vCPUs (AMD EPYC).", "vibrations by B3LYP-D4 in C-PCM water, in PySCF, 7 runs (3 to 13 atoms): 5 to 256 s each on 4 vCPUs (AMD EPYC).", "def2-TZVPD single points in PySCF, in four functionals in SMD water, and in ωB97M-V also in C-PCM and a vacuum, 7 runs (3 to 13 atoms): 11 to 311 s each on 4 vCPUs (AMD EPYC, Intel Xeon).", "a search of outer waters by a learned potential (OrbMol-v2, with a cheap continuum), 10 runs (41 to 51 atoms): 345 to 817 s each on 32 vCPUs (AMD EPYC, Intel Xeon).", "relaxation with outer waters by B3LYP-D4 in C-PCM water, in PySCF, 10 runs (41 to 51 atoms): 333 to 1,551 s each on 16 vCPUs (AMD EPYC, Intel Xeon).", "def2-TZVPD single points in PySCF, in three functionals in SMD water, 7 runs (45 to 51 atoms): 608 to 1,350 s each on 16 vCPUs (AMD EPYC).", "vibrations with outer waters by B3LYP-D4 in C-PCM water, in PySCF, 9 runs (41 to 51 atoms): 874 to 1,806 s each on 32 vCPUs (AMD EPYC, Intel Xeon).", "def2-TZVPD single points in PySCF, in three functionals in SMD water, 3 runs (41 atoms): 575 to 874 s each on 8 vCPUs (AMD EPYC, Intel Xeon).", "relaxation of the likeliest forms by B3LYP-D4 in C-PCM water, in PySCF (15 atoms): 217 s on 8 vCPUs (Intel Xeon).", "a search for forms with more bound waters by a learned potential (OrbMol-v2, with a cheap continuum), with single points by B3LYP-D4 in C-PCM water in PySCF (15 atoms): 38 s on 8 vCPUs (AMD EPYC)."]}